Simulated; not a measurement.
{"formula": "La5Ni", "space_group": "Cmcm", "property": "electric field gradients and quadrupole couplings", "method": {"name": "r²SCAN", "program": "our DFT code", "known_error": "These runs use our DFT code's usual PAW data, as the ground state did."}, "notes": ["The gradients are for atoms at rest. Vzz is the tensor's principal value of largest size. A coupling is the size of eQVzz/h, for the isotope's tabulated quadrupole moment Q (Stone, IAEA, INDC(NDS)-0833, 2021). A site's number counts its element's sites in the structure's order.", "The gradients are those of the magnetic state, whose order, uneven filling of the orbitals or slight distortion can give a site a gradient or an asymmetry that the structure's symmetry forbids. Where it makes a site's atoms differ, the largest is given. An NQR line leaves out the hyperfine field of that order, which would split it."], "caution": "Some of these results are doubtful; see the notes after them.", "structure": {"cell": {"a": 3.767, "b": 19.415, "c": 10.744}, "sites": [["La", "4a", 0, 0, 0], ["La", "4c", 0, 0.3584, 0.25], ["La", "4c", 0, 0.5618, 0.25], ["La", "8f", 0, 0.1872, 0.0667], ["Ni", "4c", 0, 0.7411, 0.25]], "relaxed_in": "r²SCAN", "starting_structure": "a calculated one from the Alexandria database"}, "values": {"sites": {"La1": {"Vzz_1e21_V_per_m2": -10.3, "asymmetry": 0.96, "Vzz_axis": "at 87° to its shortest bond (to La)", "isotope": "139La", "quadrupole_coupling_size_MHz": 51.2, "highest_NQR_line_MHz": 9.89}, "La2": {"Vzz_1e21_V_per_m2": -7.79, "asymmetry": 0.26, "Vzz_axis": "along b", "isotope": "139La", "quadrupole_coupling_size_MHz": 38.8, "highest_NQR_line_MHz": 8.26}, "La3": {"Vzz_1e21_V_per_m2": 10.3, "asymmetry": 0.29, "Vzz_axis": "along c", "isotope": "139La", "quadrupole_coupling_size_MHz": 51.1, "highest_NQR_line_MHz": 10.9}, "La4": {"Vzz_1e21_V_per_m2": 10.8, "asymmetry": 0.83, "Vzz_axis": "at 84° to its shortest bond (to Ni)", "isotope": "139La", "quadrupole_coupling_size_MHz": 53.6, "highest_NQR_line_MHz": 10.6}, "Ni": {"Vzz_1e21_V_per_m2": 5.67, "asymmetry": 0.02, "isotope": "61Ni", "quadrupole_coupling_size_MHz": 22.2, "highest_NQR_line_MHz": 11.1}}}, "ground_state": {"method": "r²SCAN", "program": "our DFT code", "energy_above_hull_meV_per_atom": null, "magnetic_order": "antiferromagnetic"}, "notes_on_the_results": {"notes": ["The gradient at Ni is less sure than the known error says. In our repeats of gradients over 0.3 × 10²¹ V/m² that passed our other checks, our DFT code's and VASP's sizes differed by over a quarter at 17 of 48 sites of Ni, against 4% of the sites of most other elements.", "At Ni, a coarser mesh of k-points may change the gradient by up to a quarter, or by 0.04 × 10²¹ V/m² where it is small.", "Where the asymmetry is near 1, Vzz's sign and axis say little.", "The remaining notes are on the crystal's structure and ground state.", "Only some starts reach its moments, and DFT often gives such a metal moments that the real one lacks, so this one's may not be real.", "We don't give the energy above the hull, which is in doubt."]}, "run_times": {"this_property": ["Our DFT code, r²SCAN single point with electric field gradients (12 atoms, 540 k-points, spin-polarised): 12 min on 16 vCPUs (Intel Xeon).", "Our DFT code, r²SCAN single point with electric field gradients on a coarser k-mesh as a check (12 atoms, 240 k-points, spin-polarised): 4.2 min on 16 vCPUs (Intel Xeon).", "Together these used 4.3 vCPU-hours."]}}